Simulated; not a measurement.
{"compound": "Mn2(C8H19N2)2(NEt2)2", "formula": "C24H58Mn2N6", "g_per_mol": 540.6, "ligands_with_charges_guessed_from_their_bond_lengths": {"C8H19N2": "CC[N-]C(C)(C)CN(C)C, bound by 2 N", "NEt2": "CC[N-]CC, bound by 1 N to 2 metal atoms"}, "crystal": "The start is a measured structure (at 100 K, Lee et al., 2020, doi:10.1039/D0RA05225F; COD 7241045). As it's used here, it's in P-1 and is made of molecules, with 2 C24H58Mn2N6 in a primitive cell.", "method": "Plane-wave PAW DFT in VASP 6.6.1, at 520 eV, without spin–orbit coupling. rev-vdW-DF2 relaxed the crystal, with its cell and in its starting symmetry unless a mode at Γ proved clearly unstable, and the free molecule. r²SCAN-D4, r²SCAN+rVV10 and, in all but the dearest crystals, PBE0-D4 are single points on those structures. The compound is taken to stay this crystal and to evaporate whole: melting, other crystal forms, the loss of a ligand and decomposition weren't calculated, so a value doesn't show that it can be sublimed. Each molecule is in a cube that keeps it over 9 Å from its images, with a dipole correction. The crystal's k-mesh is 2×2×2 for its energies, in a primitive cell of 9.6×11.5×13.2 Å, and repeats over at least 10.5 Å for its relaxation. This crystal has no PBE0-D4, as it would probably have taken over 10 hours on the one machine of 32 CPUs that a run has. No other size of molecule was tried in the vapour. Its vibrations weren't calculated, so it has no vapour pressure, and the crystal's stability is untested.", "known_errors": ["In a check against measurements, rev-vdW-DF2 met our marks for enthalpies and temperatures, but missed our mark for changes between like compounds. They're mostly halides, carbonyls, cyclopentadienyls and β-diketonates, with no amide or alkoxide. Some vibrations, single points and gases' shapes were redone after its first scores.", "On 69 measured crystals the enthalpy's mean error was 13% in rev-vdW-DF2, 13% in r²SCAN-D4, 19% in r²SCAN+rVV10 and 11% in PBE0-D4, with biases of +8%, +3%, +17% and +3%. Part of that is the measurements', as two of one compound differ by 13% on average, in the 39 that have several. In rev-vdW-DF2 the change between 92 like pairs was off by 14 kJ/mol (81% of its mean size), with the right sign in 40 of the 53 changes of 10 kJ/mol or more.", "On 29, the kelvins at which a measured pressure is reached were off by 8%, 12%, 8% and 12%, in that order of methods, and the pressures by a mean 1.0, 1.6, 1.0 and 1.7 powers of ten. For the 16 metal-organics, hypothetical packings included, log10 of the calculated pressure over the measured one averaged +1.2, +1.9, +0.1 and +2.4, and 9 M(acac)3's entropies of sublimation were 12 to 20% too high, which r²SCAN+rVV10's high enthalpies offset.", "Hypothetical packings were off by 24% in 25 enthalpies and 15% in 6 temperatures, in rev-vdW-DF2. The worst temperature, ZrBr4's, was off by -44%.", "A second DFT program, our DFT code, repeated 44 early crystals' static energies on the same structures. It differed by a mean 1.5% in r²SCAN+rVV10, but was always lower in rev-vdW-DF2: by 4 to 7% for compounds with carbon, and by up to 18% for halides.", "In small crystals, 680 eV (six tested) or finer grids (five) moved the static energies by 0.6% at most. Another 3 Å on the least vacuum and the mesh's least repeat (eleven) moved them by up to 0.3%, or 2% in SbI3. A larger cell for the vibrations moved six crystals' entropies by up to 1.6%, and their lowest optical modes by up to 7%, but in 39 whose first cell had forces of over 0.04 eV/Å it moved the entropy by up to 6%, and in 17 of those a low mode by 10 to 58%. ", "For a random 30 early molecules of over 35 atoms, a longer search of the gas's shapes, from another seed, gained at most 0.6 kJ/mol (0.3% of the static energy). "], "spin": {"net_unpaired_electrons": "0 (opposed spins)", "about": "The lowest that was found in r²SCAN, for the molecule in its starting shape. It's held in both phases, with the crystal's molecules parallel. The others may differ in a metal's own spin, and so needn't be a ladder of couplings. The monomer's spin was chosen separately.", "others_in_kJ_per_mol_above_it": {"10": 25, "2 (partly opposed)": 144, "8": 161, "4 (partly opposed)": 197, "6": 215, "0": 566}}, "sublimation": [{"change": "Mn2(C8H19N2)2(NEt2)2, crystal → Mn2(C8H19N2)2(NEt2)2, gas", "static_energy_kJ_per_mol": {"rev-vdW-DF2": 156.9, "r²SCAN-D4": 140.8, "r²SCAN+rVV10": 166.8, "range": "26.0 kJ/mol, 17% of their mean size"}, "enthalpy_at_298_K_kJ_per_mol_guessed_as_2RT_less": {"rev-vdW-DF2": 151.9, "r²SCAN-D4": 135.9, "r²SCAN+rVV10": 161.8, "range": "25.9 kJ/mol, 17% of their mean size"}}, {"change": "1/2 Mn2(C8H19N2)2(NEt2)2, crystal → MnC12H29N3 (the monomer), gas", "static_energy_kJ_per_mol": {"rev-vdW-DF2": 161.7, "r²SCAN-D4": 149.5, "r²SCAN+rVV10": 165.8, "range": "16.3 kJ/mol, 10% of their mean size"}, "enthalpy_at_298_K_kJ_per_mol_guessed_as_2RT_less": {"rev-vdW-DF2": 156.7, "r²SCAN-D4": 144.5, "r²SCAN+rVV10": 160.9, "range": "16.4 kJ/mol, 11% of their mean size"}}], "parts_of_the_first_static_energy_kJ_per_mol": {"parting_the_rigid_molecules_in_rev-vdW-DF2": 163.0, "their_relaxing_in_the_gas_in_rev-vdW-DF2": -6.1, "the_D4_term_of_r²SCAN-D4": 101.1}, "in_rev-vdW-DF2": {"mean_bonds_Å": {"measured": {"Mn–N": 2.141, "Mn to Mn (bridged, and perhaps no bond)": 2.895}, "relaxed_crystal": {"Mn–N": 2.103, "Mn to Mn (bridged, and perhaps no bond)": 2.528}, "gas": {"Mn–N": 2.1, "Mn to Mn (bridged, and perhaps no bond)": 2.493}}, "crystal": {"density_g_per_cm3": 1.237, "short_contacts_between_molecules_Å": {"H···H": 2.07, "C···H": 2.7, "C···C": 3.62}, "space_group": "P-1", "hall_symbol": "-P 1", "cell_Å_and_degrees": [9.577, 11.532, 13.224, 95.656, 92.157, 91.64], "fractional_sites": "Mn 0.4290 0.0888 0.4895; Mn 0.0615 0.5902 0.9733; N 0.3259 0.2222 0.5579; N 0.3472 0.1576 0.3468; N 0.6454 0.0793 0.4922; N 0.1196 0.7577 0.0141; N 0.1612 0.6212 0.8277; N 0.8485 0.5448 0.9573; C 0.3933 0.1950 0.7369; C 0.3085 0.4137 0.4819; C 0.0923 0.3088 0.5262; C 0.7230 0.2805 0.5730; C 0.8599 0.0306 0.3912; C 0.3507 0.2792 0.6598; C 0.2435 0.2905 0.4910; C 0.3003 0.0740 0.2594; C 0.4505 0.2409 0.3121; C 0.2226 0.2171 0.3871; C 0.7203 0.1484 0.5784; C 0.7177 0.0882 0.3965; C 0.0181 0.7841 0.1844; C 0.3555 0.8303 0.9644; C 0.1453 0.9418 0.9271; C 0.6424 0.4476 0.8535; C 0.7390 0.7424 0.9725; C 0.1382 0.8131 0.1173; C 0.1958 0.8171 0.9390; C 0.0857 0.5728 0.7331; C 0.3048 0.5784 0.8249; C 0.1595 0.7505 0.8339; C 0.7860 0.5094 0.8550; C 0.7595 0.6262 0.0169; H 0.4252 0.2426 0.8110; H 0.4826 0.1433 0.7105; H 0.3061 0.1339 0.7485; H 0.2974 0.4697 0.5535; H 0.2552 0.4566 0.4208; H 0.4208 0.4118 0.4674; H 0.0412 0.2247 0.5381; H 0.0291 0.3506 0.4693; H 0.0911 0.3656 0.5979; H 0.7745 0.3253 0.6427; H 0.7812 0.3067 0.5082; H 0.6154 0.3114 0.5661; H 0.9054 0.0395 0.3167; H 0.9348 0.0711 0.4504; H 0.8466 0.9372 0.4012; H 0.2552 0.3224 0.6883; H 0.4324 0.3512 0.6637; H 0.2534 0.1197 0.1971; H 0.2216 0.0125 0.2834; H 0.3898 0.0250 0.2301; H 0.5070 0.2893 0.3776; H 0.3990 0.3035 0.2655; H 0.5264 0.1925 0.2657; H 0.1447 0.1470 0.3962; H 0.1791 0.2715 0.3293; H 0.6692 0.1302 0.6486; H 0.8295 0.1193 0.5871; H 0.6487 0.0466 0.3335; H 0.7315 0.1809 0.3819; H 0.0381 0.8224 0.2636; H 0.0041 0.6888 0.1858; H 0.9192 0.8173 0.1555; H 0.4126 0.8633 0.9015; H 0.4015 0.7482 0.9824; H 0.3753 0.8940 0.0317; H 0.1690 0.0012 0.9962; H 0.0316 0.9403 0.9108; H 0.1981 0.9795 0.8644; H 0.6062 0.4186 0.7746; H 0.6481 0.3705 0.8964; H 0.5631 0.5052 0.8872; H 0.8419 0.7830 0.9599; H 0.6769 0.7309 0.9002; H 0.6824 0.8025 0.0254; H 0.1446 0.9095 0.1182; H 0.2384 0.7901 0.1561; H 0.1392 0.5987 0.6652; H 0.9786 0.6043 0.7313; H 0.0815 0.4771 0.7296; H 0.3617 0.6136 0.7625; H 0.3010 0.4829 0.8113; H 0.3616 0.6040 0.8975; H 0.0509 0.7715 0.8133; H 0.2274 0.7820 0.7754; H 0.7775 0.5857 0.8100; H 0.8582 0.4501 0.8143; H 0.6552 0.5853 0.0269; H 0.8085 0.6437 0.0938"}, "gas": {"Mn2(C8H19N2)2(NEt2)2": {"search": "The learned potential OrbMol-v2 relaxed 56 shaken starts, with any groups turned, and no other isomer tried. DFT relaxed the shape that it has in the crystal's start, and the potential's lowest. The first ended lower, by 5.3 kJ/mol.", "ligand_atoms_at_bonding_distance": "Mn has 4 N (×2)", "dipole_D": 0.0, "structure_Å": "Mn 0.604 -0.710 0.828; Mn -0.604 0.710 -0.828; N 2.267 -0.852 1.930; N -2.267 0.852 -1.930; N 0.136 -2.708 1.735; N -0.136 2.708 -1.735; N -0.811 0.739 1.251; N 0.811 -0.739 -1.251; C 3.445 1.240 1.304; C -3.445 -1.240 -1.304; C 2.286 -1.967 4.187; C 3.890 -2.699 2.432; C -2.286 1.967 -4.187; C -3.890 2.699 -2.432; C -0.181 1.645 3.535; C -3.247 1.365 1.535; C 0.181 -1.645 -3.535; C 3.247 -1.365 -1.535; C 3.076 0.254 2.412; C -3.076 -0.254 -2.412; C 2.471 -2.108 2.652; C -2.471 2.108 -2.652; C -0.511 -3.713 0.871; C -0.678 -2.557 2.956; C 0.511 3.713 -0.871; C 0.678 2.557 -2.956; C 1.521 -3.159 2.034; C -1.521 3.159 -2.034; C -0.297 1.883 2.025; C -2.145 0.320 1.725; C 0.297 -1.883 -2.025; C 2.145 -0.320 -1.725; H 3.980 2.112 1.714; H 2.540 1.610 0.792; H 4.083 0.757 0.547; H -3.980 -2.112 -1.714; H -2.540 -1.610 -0.792; H -4.083 -0.757 -0.547; H 3.131 -1.407 4.615; H 2.258 -2.952 4.684; H 1.371 -1.418 4.447; H 4.094 -2.813 1.356; H 3.993 -3.685 2.917; H 4.661 -2.044 2.861; H -3.131 1.407 -4.615; H -2.258 2.952 -4.684; H -1.371 1.418 -4.447; H -4.094 2.813 -1.356; H -3.993 3.685 -2.917; H -4.661 2.044 -2.861; H 0.352 2.485 4.008; H -1.165 1.563 4.021; H 0.387 0.722 3.731; H -4.220 0.954 1.851; H -3.064 2.272 2.132; H -3.313 1.641 0.471; H -0.352 -2.485 -4.008; H 1.165 -1.563 -4.021; H -0.387 -0.722 -3.731; H 4.220 -0.954 -1.851; H 3.064 -2.272 -2.132; H 3.313 -1.641 -0.471; H 4.027 -0.106 2.853; H 2.581 0.828 3.233; H -4.027 0.106 -2.853; H -2.581 -0.828 -3.233; H -0.595 -4.689 1.392; H 0.076 -3.852 -0.045; H -1.521 -3.372 0.600; H -0.332 -1.699 3.541; H -0.624 -3.473 3.580; H -1.724 -2.384 2.671; H 0.595 4.689 -1.392; H -0.076 3.852 0.045; H 1.521 3.372 -0.600; H 0.332 1.699 -3.541; H 0.624 3.473 -3.580; H 1.724 2.384 -2.671; H 1.950 -3.452 1.062; H 1.484 -4.067 2.674; H -1.950 3.452 -1.062; H -1.484 4.067 -2.674; H 0.703 2.130 1.634; H -0.924 2.787 1.861; H -2.425 -0.588 1.168; H -2.107 0.027 2.793; H -0.703 -2.130 -1.634; H 0.924 -2.787 -1.861; H 2.425 0.588 -1.168; H 2.107 -0.027 -2.793"}, "MnC12H29N3 (the monomer)": {"search": "The learned potential OrbMol-v2 relaxed 96 shaken starts, with its groups turned and its ligands swung about the metal. DFT relaxed the shape that it has in the crystal's start, and the potential's lowest. The second ended lower, by 8.7 kJ/mol.", "net_unpaired_electrons": 5, "ligand_atoms_at_bonding_distance": "Mn has 3 N", "dipole_D_in_r²SCAN": 2.78, "structure_Å": "Mn 0.090 0.130 -0.560; N 0.399 1.676 -1.677; N -0.196 -1.596 0.257; N -0.238 0.844 1.600; C 2.832 1.521 -1.244; C -2.029 1.766 -2.158; C 0.523 -2.681 -1.839; C 0.566 -2.278 2.546; C -1.815 -2.599 1.887; C 1.711 2.151 -2.063; C -0.632 2.275 -2.498; C -0.011 -2.868 -0.423; C -0.575 -1.700 1.670; C -1.003 2.095 1.713; C 1.064 1.016 2.261; C -1.018 -0.291 2.140; H 2.822 0.421 -1.343; H 3.817 1.877 -1.582; H 2.732 1.770 -0.175; H -2.787 2.222 -2.814; H -2.093 0.671 -2.284; H -2.297 2.008 -1.116; H 0.639 -3.652 -2.344; H 1.507 -2.181 -1.829; H -0.164 -2.064 -2.443; H 0.323 -2.202 3.618; H 1.522 -1.769 2.364; H 0.716 -3.344 2.319; H -2.627 -2.297 1.208; H -2.177 -2.518 2.926; H -1.580 -3.656 1.702; H 1.901 1.949 -3.145; H 1.769 3.261 -1.961; H -0.617 3.386 -2.395; H -0.437 2.082 -3.582; H -0.961 -3.441 -0.486; H 0.697 -3.525 0.129; H -1.173 2.373 2.773; H -1.979 1.978 1.221; H -0.452 2.901 1.209; H 0.945 1.111 3.360; H 1.542 1.928 1.878; H 1.719 0.164 2.047; H -2.048 -0.142 1.779; H -1.044 -0.246 3.250"}}}, "doubts": ["Some of these results are doubtful; see the notes after them."], "notes_on_the_results": {"doubts": ["In the relaxed crystal Mn to Mn (bridged, and perhaps no bond) is over 4% from the measured length, so the spin, the functional or the measured structure may be wrong."]}, "run_times": ["r²SCAN single point on a molecule, to choose its spin, in VASP, 7 runs (90 atoms): 73 to 1,555 s each on 32 vCPUs (AMD EPYC, Intel Xeon).", "rev-vdW-DF2 relaxation of a crystal and its cell in VASP (180 atoms): 3,708 s on 16 vCPUs (AMD EPYC).", "single points on a crystal, up to r²SCAN+rVV10, in VASP (180 atoms): 1,662 s on 16 vCPUs (AMD EPYC).", "rev-vdW-DF2 single point on a molecule in its crystal's shape, in VASP, 2 runs (90 atoms): 227 to 301 s each on 32 vCPUs (AMD EPYC).", "a search of a molecule's shapes, with the learned potential OrbMol-v2, 3 runs (45 to 90 atoms): 257 to 456 s each on 8 vCPUs (Intel Xeon).", "rev-vdW-DF2 relaxation of a molecule in VASP, 2 runs (90 atoms): 2,391 to 3,717 s each on 32 vCPUs (AMD EPYC, Intel Xeon).", "single points on a molecule, up to r²SCAN+rVV10, in VASP (90 atoms): 1,371 s on 32 vCPUs (AMD EPYC).", "single points on a molecule, up to PBE0, in VASP (90 atoms): 1,306 s on 32 vCPUs (AMD EPYC).", "r²SCAN single point on a molecule, to choose its spin, in VASP, 3 runs (45 atoms): 112 to 230 s each on 16 vCPUs (AMD EPYC).", "rev-vdW-DF2 relaxation of a molecule in VASP, 2 runs (45 atoms): 871 to 1,826 s each on 16 vCPUs (AMD EPYC).", "single points on a molecule, up to r²SCAN+rVV10, in VASP (45 atoms): 2,670 s on 16 vCPUs (AMD EPYC).", "single points on a molecule, up to PBE0, in VASP (45 atoms): 3,838 s on 16 vCPUs (Intel Xeon)."]}